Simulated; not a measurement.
{"formula": "MgCu2Ga4", "space_group": "C2/m", "property": "plasma frequency and Fermi velocity", "method": {"name": "r²SCAN", "program": "The DFT code and BoltzTraP2 26.3.1", "known_error": "In our tests on 28 metals, its plasma frequencies missed the measured ones by 13% in the median and were mostly too high, most of all in the magnets Fe and FeSn, at 1.7 and 2.6 times the measured."}, "notes": ["BoltzTraP2 interpolated the bands from 1432 irreducible k-points. The sums over the Fermi surface are at 300 K, without spin–orbit coupling. The plasma frequency is Drude's, unscreened. All electrons are taken to have one mean free path λ, which isn't calculated. Correlations that make electrons heavier are left out."], "values": {"plasma_frequency_eV": 6.75, "rms_fermi_velocity_1e5_m_per_s": 9.85, "resistivity_times_mean_free_path_1e-16_ohm_m2": 11.3, "lowest_plasma_frequency_eV": 5.91, "highest_plasma_frequency_eV": 7.89, "resistivity_times_mean_free_path_along_best_axis_1e-16_ohm_m2": 8.79, "resistivity_times_mean_free_path_along_worst_axis_1e-16_ohm_m2": 13.7}, "structure": {"cell": {"a": 8.352, "b": 6.234, "c": 4.869, "beta": 119.05}, "sites": [["Mg", "2a", 0, 0, 0], ["Cu", "4i", 0.4519, 0, 0.7053], ["Ga", "8j", 0.1871, 0.2064, 0.7057]], "relaxed_in": "r²SCAN", "starting_structure": "a calculated one from the Alexandria database"}, "ground_state": {"method": "r²SCAN", "program": "dft", "energy_above_hull_meV_per_atom": 130, "magnetic_order": "none"}, "notes_on_the_results": {"notes": ["The plasma frequency is 7.89 eV at 17° from [101], 6.29 along b and 5.91 at 16° from [10−1], with a root mean square of 6.75. On their own k-mesh, these sums have 0.28 states per eV and atom at the Fermi level.", "The resistivity times λ is 8.79 × 10⁻¹⁶ Ω m² at 17° from [101], 12.6 along b and 13.7 at 16° from [10−1], with a harmonic mean of 11.3."]}, "run_times": {"this_property": ["r²SCAN single point with band energies, 5 runs (7 atoms, 392 k-points): from 9 s (bands at 533 k-points) to 20 s (bands at 320 k-points) on 16 vCPUs, summing to 72 s.", "BoltzTraP2, band interpolation and Boltzmann transport, 3 runs (7 atoms, 4 bands): from 8 s (202 irreducible k-points) to 14 s (1,432 irreducible k-points) on 4 vCPUs (AMD EPYC), summing to 31 s.", "Together these used 21 vCPU-minutes."]}}